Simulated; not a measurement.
{"formula": "Cs2RbUSe4", "space_group": "P2/m", "property": "magnetic ground state among collinear orders", "method": {"name": "r²SCAN+rVV10", "program": "dft", "known_error": "On compounds of Ce, Yb and the actinides in our tests, it told rightly whether a magnet has a net moment or is an antiferromagnet in 29 of 41, and gave moments to 30 of 43 that have no magnetic order. Its competing phases and elements may have used any of our builds. Put on one zero, their energies agreed within 0.13 meV per atom in nine of ten, but about one magnetic run in fifty ended in another state."}, "notes": ["The moments are spins alone, and a site's is that within a sphere whose radius is about 0.4 of its atom's shortest bond.", "A label such as Se1 counts that element's sites, in the structure's order.", "The values with spin–orbit coupling rest on a further run, with no atom moved and the spins started along c. All the others leave it out. A small change in an actinide's spin doesn't show that the coupling matters little.", "A partly filled 5f shell has several states in r²SCAN, and a calculation can end in one that is up to 0.1 eV per atom above the lowest, with another gap and another ranking of the magnetic orders.", "The moments on uranium are the spins alone, without the orbital moment, which opposes the spin and is usually as large or larger. The real moments on uranium, and their order, may be quite different, or they may vanish.", "r²SCAN puts the filled 5f levels of uranium too high and the empty ones too low, so the real gap may be much wider than r²SCAN's.", "With spin–orbit coupling a gap in r²SCAN+rVV10 is usually too narrow, so it needn't be nearer the real one than the gap without."], "caution": "Some of these results are doubtful; see the notes after them.", "structure": {"cell": {"a": 8.19, "b": 4.391, "c": 8.564, "beta": 107.5}, "sites": [["Cs", "1a", 0, 0, 0], ["Cs", "1e", 0.5, 0.5, 0], ["Rb", "1f", 0, 0.5, 0.5], ["U", "1g", 0.5, 0, 0.5], ["Se", "2m", 0.2965, 0, 0.6905], ["Se", "2n", 0.3093, 0.5, 0.3153]], "relaxed_in": "r²SCAN+rVV10", "starting_structure": "a calculated one from the Alexandria database"}, "values": {"magnetic_order": "antiferromagnetic", "kind_of_order_is_decided_in_this_method": true, "net_moment_μB_per_formula_unit": 0.0, "site_moments_μB": {"U": [1.34, -1.34], "Se1": [0.08, -0.08]}, "with_spin_orbit": {"sizes_of_spin_moments_μB": {"U": 1.2}}, "without_it_on_the_same_k_points": {"sizes_of_spin_moments_μB": {"U": 1.34}}, "list_of_orders": [{"order": "the ground state's order (spins opposed in all of the U–U pairs at 4.39 Å, none at 8.19 Å and none at 8.56 Å)", "energy_meV_per_magnetic_atom": -6.1}, {"order": "spins opposed in all of the U–U pairs at 4.39 Å, none at 8.19 Å and all at 8.56 Å", "energy_meV_per_magnetic_atom": -5.3}, {"order": "spins opposed in all of the U–U pairs at 4.39 Å, all at 8.19 Å and none at 8.56 Å", "energy_meV_per_magnetic_atom": -5.2}, {"order": "spins opposed in all of the U–U pairs at 4.39 Å, all at 8.19 Å and all at 8.56 Å", "energy_meV_per_magnetic_atom": -4.6}, {"order": "parallel spins", "energy_meV_per_magnetic_atom": 0}]}, "ground_state": {"method": "r²SCAN+rVV10", "program": "dft", "energy_above_hull_meV_per_atom": 31}, "notes_on_the_results": {"notes": ["By their coarse meshes of k-points, the list's energies can be several meV off.", "Spins are opposed in all of the U–U pairs at 4.39 Å. The spins form alternating (010) layers, 4.4 Å apart.", "This is the lowest state found from nine collinear starts. The list's distances and energies, per U, are from rougher runs with fewer k-points, on the structure relaxed from parallel spins. With the full k-points, and relaxed only where that promised a gain, this state lies 5.4 meV per U below parallel spins. Relaxing this order promised next to no gain, so its structure is the one to which the parallel start relaxed. The list leaves out further states, from −0.6 up."]}}